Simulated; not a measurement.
{"formula": "Bi3FeO7", "space_group": "P2_1", "property": "surface energy and band edges", "of": {"face": "(1 0 0)", "terminations": ["O, with O at 0.16 Å, O at 0.34 Å and BiFe at 0.59 Å beneath it as cut", "O, with 2 O at 0.20 Å beneath it as cut"]}, "method": {"name": "r²SCAN+U (U = 2.5 eV on Fe) on a slab", "program": "dft"}, "notes": ["The cut breaks 7.9 Bi–O (2.13 to 2.58 Å) and 4.0 Fe–O (2.05 to 2.08 Å) bonds per nm², for the two new faces together.", "The slab's two sides differ, so its energy and stress are their means, and any pair of numbers is in the order of the terminations.", "With a U, the d or f electrons at a face may have several states, and no other was sought.", "The slab is bare and stoichiometric. A learned potential (PET-OMat) chose its cut.", "The values leave out spin–orbit coupling.", "The remaining notes are on the crystal's structure and ground state.", "In our tests on oxides, the gap in r²SCAN with a U missed measured ones by 0.5 eV on average, and was about as often too wide as too narrow.", "r²SCAN+U can choose the wrong magnetic order, or give one to a crystal that really has none."], "caution": "Some of these results are doubtful; see the notes after them.", "values": {"mean_surface_energy_J_per_m2": null, "ionisation_energy_eV": null, "electron_affinity_eV": null}, "structure": {"cell": {"a": 6.353, "b": 7.566, "c": 6.683, "beta": 107.32}, "sites": [["Bi", "2a", 0.0103, 0, 0.4937], ["Bi", "2a", 0.4432, 0.7396, 0.4327], ["Bi", "2a", 0.4515, 0.4828, 0.9815], ["Fe", "2a", 0.0138, 0.251, 0.0164], ["O", "2a", 0.0528, 0.2887, 0.308], ["O", "2a", 0.0827, 0.6959, 0.3109], ["O", "2a", 0.109, 0.5005, 0.9503], ["O", "2a", 0.3123, 0.8199, 0.0909], ["O", "2a", 0.3424, 0.2084, 0.0365], ["O", "2a", 0.3481, 0.4963, 0.6493], ["O", "2a", 0.4249, 0.01, 0.6942]], "relaxed_in": "r²SCAN+U (U = 2.5 eV on Fe)", "starting_structure": "a calculated one from the Alexandria database", "slab": {"atoms": 132, "thickness_A": 18.2, "surface_cell": {"a": 7.57, "b": 13.37, "gamma": 90.0}}}, "ground_state": {"method": "r²SCAN+U", "program": "dft", "energy_above_hull_meV_per_atom": 63, "magnetic_order": "antiferromagnetic"}, "notes_on_the_results": {"notes": ["Those differ slightly, which adds to the error of any difference between the runs, and can by itself fail a check.", "As cut, the slab has an electric field inside, from a polar cut or from charge that passes between its sides, and it wasn't relaxed. Another termination of this face needn't have one. Such a field tilts a slab's levels, and makes its energy depend on its thickness. So its figures are unreliable, and none is given as a value.", "The remaining notes are on the crystal's structure and ground state.", "The crystal's relaxation began in space group C222_1 with 22 atoms in the primitive cell, and didn't keep that symmetry.", "The pattern of the opposed spins is in doubt, since the order that was lowest in rougher runs seems to lack a change of structure by which the ground state gained."], "on_the_method": {"known_error": "None applies, since it gives no value."}}, "run_times": {"this_property": ["The learned potential PET-OMat, first guess at the structure, which DFT may not use (44 atoms): 9 s on 4 vCPUs (Intel Xeon).", "The learned potential PET-OMat, screening and relaxations of candidate slabs, 4 runs: from 1.7 min (at most 96 atoms, 1 face) to 13 min (at most 200 atoms, 8 faces) on 16 vCPUs, summing to 21 min.", "r²SCAN+U single point, 20 runs (spin-polarised): from 42 s (44 atoms, 9 k-points, cell with vacuum) to 27 min (132 atoms, 12 k-points, cell with vacuum) on 16 vCPUs (AMD EPYC), summing to 2.4 h.", "r²SCAN+U single point, 6 runs (spin-polarised, cell with vacuum): from 8.9 min to 2.3 h (both of those: 132 atoms, 40 k-points) on 32 vCPUs, summing to 3.6 h.", "r²SCAN+U relaxation in a fixed cell, 7 runs (spin-polarised, cell with vacuum): from 1.9 min (44 atoms, 12 k-points, 10 steps) to 16 min (88 atoms, 8 k-points, 15 steps) on 16 vCPUs (AMD EPYC), summing to 50 min.", "r²SCAN+U relaxation in a fixed cell (132 atoms, 18 k-points, spin-polarised, cell with vacuum, 8 steps): 13 min on 32 vCPUs (AMD EPYC).", "r²SCAN+U single point with band energies, 4 runs (spin-polarised): from 18 s (22 atoms, 24 k-points, bands at 1 k-point) to 13 min (132 atoms, 12 k-points, bands at 17 k-points, cell with vacuum) on 16 vCPUs (AMD EPYC), summing to 20 min.", "HSE06 single point with band energies (22 atoms, 24 k-points, bands at 3 k-points, spin-polarised): 1.8 min on 16 vCPUs (AMD EPYC).", "HSE06 single point (44 atoms, 9 k-points, spin-polarised, cell with vacuum): 48 min on 16 vCPUs (AMD EPYC).", "HSE06 single point (88 atoms, 8 k-points, spin-polarised, cell with vacuum): 3.0 h on 32 vCPUs (AMD EPYC).", "HSE06 single point, with its SCF unconverged (88 atoms, 8 k-points, spin-polarised, cell with vacuum): 17 min on 32 vCPUs (AMD EPYC).", "HSE06 single point (88 atoms, 6 k-points, spin-polarised, cell with vacuum): 19 min on 16 vCPUs (AMD EPYC).", "Together these used 309 vCPU-hours.", "These runs were for 6 cuts of its faces together."]}}